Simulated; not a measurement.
{"film": "amorphous InGaZnO₄", "defect": "one added O", "series": "Added O atoms in amorphous InGaZnO₄, from site to site", "method": "Plane-wave PAW DFT in our DFT code, at the one k-point (¼, ¼, ¼) and at the film's own fixed lattice. r²SCAN found the structures, with the middle of a smooth cutoff at 330 eV in the searches and then at 540 eV. HSE06, DD-PBE0 and HISS are single points at those structures, at 510 eV. DD-PBE0 has 1/ε∞ = 0.276 of exact exchange, by the film's calculated ε∞, and HISS is a double range-separated hybrid. An even number of electrons was relaxed without spin, and then tested for a lower magnetic state in r²SCAN, but in the hybrids only at a peroxide's saddles with a narrow gap. \"HSE06, relaxed\" is no single point, but has each structure converged again in HSE06. At each charge DFT relaxed starting structures about the site. Where a first round of those gave a form of the wanted sort, with an even number of electrons, a learned potential proposed more. The lowest form of that sort was taken, which needn't be the lowest in the cell. Where hops were searched, it then settled, step by step, into any lower minimum that it reaches with its charge kept, either over less than 0.2 eV or, if that minimum is no hop away, by a way no higher than its lowest hop. The film wasn't annealed about it. At −2 the added O is an oxide ion like the rest, and is taken to be the one that is left over when all O are matched to the perfect film's sites by the least movement. At 0 two O are bonded, as a peroxide. The first starts lay within about 3.5 Å of the chosen O, and were followed wherever they relaxed to. The charge −1, which has one hole within 4.2 Å of the added O, was searched from their forms. A single hole counts as trapped if two atoms have at least 0.45 of its spin in r²SCAN, by Hirshfeld's moments. r²SCAN tends to spread a hole, and to distort the film too little about it. It may find none where a hybrid would, and the hybrids' single points may bind one too weakly. That, or a missed form, would make the correlation energy U too low. So a hole was also relaxed in HSE06 directly, with the metals pushed back from one O near the defect, and the spin set there. It began from r²SCAN's lowest minimum, or from the form with no hole, and r²SCAN's starts may include its result. In \"HSE06, relaxed\", levels and comparisons between sites take the lower of the two forms, unless that hole went over 4.2 Å away. Where it's over 0.1 eV the lower, those comparisons leave out the other methods' values that involve this charge, as a film's means always do. They leave out those values in every method where HSE06's hole didn't stay at the defect, and r²SCAN's lies over 0.2 eV above one that spread or went elsewhere. A formation energy has the Fermi level at the same method's conduction edge, counts O from ½O₂ at rest, and has Kumagai and Oba's correction for a charge's images. A level (q/q′) is the Fermi level at which those charges' lowest forms tie. Unless they say otherwise, levels are counted from the same method's conduction edge in the perfect cell, with its atoms at rest, so a positive one is in the band. The valence edge is that cell's highest filled level, and a level under it means that the holes would rather be in the band. Two charges' forms may lie at different places, and what is calculated from both then includes the energy of that move. The edges are from a 2×2×2 mesh through Γ. Electrons that spread over more than a quarter of the atoms are the band's, and give no value. Atoms' charges and spins, lengths and harmonic wavenumbers are r²SCAN's, the last with all but the defect's own atoms held. A free energy adds the ideal gases, those atoms' modes and an O₂'s spin states, less the chosen O's three modes for each O of the film that those atoms include or replace, and no other change in the film's vibrations or edges. To see whether the glass itself had relaxed, each of r²SCAN's forms was undone and relaxed, which can miss a gain. A form one hop away wasn't, and may include one. It's the end of a hop that was recorded, and others may end lower. In, Ga and Zn count as bonded to O, F or N within 2.65, 2.35 and 2.5 Å, and to Cl within 0.35 more. Two anions are bonded within 2.1 Å, or 2.3 with Cl. A metal's count of O leaves out an added O₂. Its bond to O is broken or made if it passes that length by 0.15 Å on both sides. Coordinates are in Å from the middle of the defect's anions, or from the O that has most of a lone hole, as are a form's distances to the chosen site and to other forms. The film's change leaves out any atom that is added or taken out, with its bonds.", "film's_making": "The film is modelled by 8 cubic, periodic and stoichiometric cells of 168 atoms, with no surface and no hydrogen of their own. A learned potential cooled each from a melt, at 10 K/ps from 1,900 to 700 K, at no pressure. r²SCAN relaxed the cells to zero pressure, though a cube keeps a shear stress of about 1 GPa, and aged them: it put a vacancy (neutral, and +2) or a proton at each O, or a hydride beside each metal atom, relaxed, undid that and relaxed again, and kept any form that was over 0.04 eV lower with no O–O or metal–metal bond. A wider search can still find lower ones. A sputtered or ALD film isn't made so, and its structure may differ.", "known_errors": "At 30 sites of ten such defects in three compositions, r²SCAN's search was repeated with up to twice the starts and other random shakes. Of their 55 forms, 51 kept their energy within 0.05 eV. The other four differed by 0.3 to 0.5 eV (20 to 35% of r²SCAN's mean gap), two each way, so a search can miss a lower form. In cells four times as large, relaxed again in r²SCAN at the lower cutoff and with no new search, 55 formation energies moved by 0.13 eV, and 39 levels by 0.12 (root mean squares; both about 9% of that gap). Those of charged added O, of two holes and of two trapped electrons moved by up to 0.5. At the same structures, 16 r²SCAN levels differed in VASP by 0.04 eV, and 47 formation energies by 0.08 (root mean squares; 3 and 6% of that gap). From each method's conduction edge, 27 two-electron levels of added O, and of N, F or Cl in an O's place, lay on average 0.60 eV higher in r²SCAN than in the RPA with G₀W₀'s edge, and 0.42 higher in HSE06 (20 and 14% of G₀W₀'s gap). DD-PBE0's and HISS's differed from the RPA's by 2 and 4% of it (root mean squares).", "lab_check": "No energy or level of this defect in an amorphous film was compared with a measurement, so those and their trends with composition are unchecked. We found no sound measured energy of a peroxide of In, Ga or Zn. In crystals, the enthalpies of making Li₂O₂, SrO₂ and BaO₂ from their metals' oxides and O₂ were compared with measured ones, at 298 K and with r²SCAN's harmonic modes. HSE06's were too high by 0.29 eV for each added O (a root mean square; 49% of their size), which misses our bar of 0.2 eV, DD-PBE0's by 49%, HISS's by 41% and r²SCAN's by 27%. HSE06's changes between metals were off by 17% of the measured changes, within our bar of 50%. HSE06's gap of amorphous InGaZnO₄ is 21% under measured ones, and DD-PBE0's and HISS's are 8 to 9% over.", "cell": {"atoms": "In24 Ga24 Zn24 O96", "side_Å": 12.92, "film's_density_g/cm³": 5.84}, "site": "cell 8, site 160, an O that was chosen at random, apart from its cell's others", "cell's_gap_eV": {"r²SCAN": 1.45, "HSE06": 2.57, "DD-PBE0": 3.51, "HISS": 3.45, "HSE06, relaxed": 2.63}, "calculated_static_permittivity_in_the_correction": 13.1, "charges": [{"charge": "0", "starting_structures": "45", "it_is": "a peroxide ion", "bonds": ["O–O at 1.486 Å"], "its_anions": [{"atom": "O", "its_metals_(and_how_many_O_each_has)": "Ga at 1.88 Å (4 O), Zn at 1.98 Å (4 O)", "Bader_charge_e": -0.75}, {"atom": "O", "its_metals_(and_how_many_O_each_has)": "Zn at 2.02 Å (4 O), In at 2.45 Å (5 O)", "Bader_charge_e": -0.67}], "from_the_chosen_site_Å": 3.47, "film's_change": {"furthest_move": "O by 0.71 Å", "move_over_0.5_Å": "1 O and 1 In", "bonds_broken": "1 In–O and 1 Zn–O"}, "atoms_within_3.5_Å_xyz": "O 0.67 -0.11 0.29; O -0.67 0.11 -0.29; Zn 1.40 1.68 0.71; Ga 0.79 -1.51 1.54; Zn -2.23 0.56 0.91; In -0.95 -1.00 -2.46; O -0.62 -2.68 -1.37; O -0.74 -2.47 1.69; O 2.44 1.82 -0.91; Zn 2.97 -0.12 -1.48; O 0.21 2.84 1.71; Ga -1.56 -2.99 0.12; O -1.97 0.20 2.79; O -3.36 0.41 -0.62; O 0.80 -0.88 3.28", "its_own_atoms'_wavenumbers_cm⁻¹": [856, 559, 382, 294, 242, 211], "formation_energy_eV": {"r²SCAN": 0.74, "HSE06": 0.91, "DD-PBE0": 0.91, "HISS": 0.87, "HSE06, relaxed": 0.9}, "to_add_for_a_free_energy_eV": {"against": "0.2 bar of O₂"}}, {"charge": "−1", "starting_structures": "9, of which 6 spread the hole over many atoms", "its_anions": [{"atom": "O", "its_metals_(and_how_many_O_each_has)": "Zn at 1.95 Å (4 O), Zn at 2.02 Å (4 O), Ga at 2.09 Å (5 O)", "Bader_charge_e": -0.91, "spin": 0.65}], "atoms_with_at_least_0.1_of_the_hole's_spin": [{"atom": "O", "its_metals_(and_how_many_O_each_has)": "Zn at 1.95 Å (4 O), Zn at 2.02 Å (4 O), Ga at 2.09 Å (5 O)", "Bader_charge_e": -0.91, "spin": 0.65, "is_the_defect's_own_atom": true}, {"atom": "O", "its_metals_(and_how_many_O_each_has)": "Ga at 1.83 Å (5 O), Zn at 2.02 Å (5 O), In at 2.10 Å (5 O)", "Bader_charge_e": -1.23, "spin": 0.11, "from_the_first_Å": 2.74, "is_the_defect's_own_atom": false}, {"atom": "O", "its_metals_(and_how_many_O_each_has)": "Zn at 1.94 Å (5 O), Zn at 2.00 Å (4 O), Zn at 2.04 Å (4 O), In at 2.26 Å (6 O)", "Bader_charge_e": -1.24, "spin": 0.1, "from_the_first_Å": 2.9, "is_the_defect's_own_atom": false}], "from_the_chosen_site_Å": 3.5, "film's_change": {"furthest_move": "O by 1.54 Å", "move_over_0.5_Å": "3 O, 3 Zn and 1 Ga", "bonds_broken": "3 Zn–O", "bonds_made": "3 Zn–O"}, "atoms_within_3.5_Å_xyz": "O 0.00 0.00 0.00; Zn 1.81 0.12 0.70; Zn -1.34 -0.70 1.33; Ga -1.51 0.19 -1.43; O -2.48 -0.82 -0.20; O -0.34 -0.45 -2.68; O 1.32 1.55 2.01; O -1.82 1.20 1.92; O -1.83 1.99 -1.25; O 3.20 0.42 -0.61; Zn -1.78 2.70 0.59; O 2.62 -1.61 1.18; Zn -0.33 1.06 3.16; O -0.90 -1.04 3.16", "formation_energy_eV": {"r²SCAN": -0.06, "HSE06": 0.07, "DD-PBE0": -0.37, "HISS": -0.54, "HSE06, relaxed": -0.04}, "of_which_the_images'_correction_in_r²SCAN_eV": 0.08, "the_hole_as_it_relaxed_in_HSE06_directly,_with_that_method's_lengths_and_spins": {"its_anions": [{"atom": "O", "its_metals_(and_how_many_O_each_has)": "Zn at 1.98 Å (4 O), Zn at 2.04 Å (4 O), Ga at 2.27 Å (5 O)", "spin": 0.86}], "atoms_with_at_least_0.1_of_the_hole's_spin": [{"atom": "O", "its_metals_(and_how_many_O_each_has)": "Zn at 1.98 Å (4 O), Zn at 2.04 Å (4 O), Ga at 2.27 Å (5 O)", "spin": 0.86, "is_the_defect's_own_atom": true}], "from_the_chosen_site_Å": 3.47, "from_the_other_charges'_forms_Å": {"0": 1.7, "−2": 0.7}, "film's_change": {"furthest_move": "O by 1.61 Å", "move_over_0.5_Å": "2 O, 3 Zn and 1 Ga", "bonds_broken": "3 Zn–O", "bonds_made": "3 Zn–O"}, "formation_energy_eV": {"HSE06, relaxed": -0.04}}}, {"charge": "−2", "starting_structures": "48", "it_is": "an oxide ion", "its_anions": [{"atom": "O", "its_metals_(and_how_many_O_each_has)": "Zn at 1.95 Å (4 O), Zn at 1.99 Å (4 O), Ga at 2.01 Å (5 O), In at 2.43 Å (5 O)", "Bader_charge_e": -1.31}], "from_the_chosen_site_Å": 3.61, "film's_change": {"furthest_move": "O by 1.54 Å", "move_over_0.5_Å": "3 O, 3 Zn, 1 Ga and 1 In", "bonds_broken": "1 In–O and 3 Zn–O", "bonds_made": "3 Zn–O"}, "atoms_within_3.5_Å_xyz": "O 0.00 0.00 0.00; Zn 1.66 0.58 0.83; Zn -1.29 -0.14 1.51; Ga -1.42 0.80 -1.17; In 0.16 -1.53 -1.89; O -2.60 -0.07 0.04; O -0.47 0.28 -2.66; O 2.65 -1.02 1.48; O 0.58 -3.12 -0.71; O -1.72 2.60 -0.97; O 1.30 2.09 2.17; O 3.12 0.97 -0.40; O -1.80 1.78 2.18; Ga -2.88 -1.77 -0.62", "its_own_atoms'_wavenumbers_cm⁻¹": [548, 420, 275], "highest_filled_Kohn–Sham_level,_where_it's_over_the_valence_edge_and_lies_at_the_defect,_from_the_conduction_edge_eV": {"HSE06": -2.1, "DD-PBE0": -3.05, "HSE06, relaxed": -2.16}, "formation_energy_eV": {"r²SCAN": -1.21, "HSE06": -1.44, "DD-PBE0": -2.26, "HISS": -2.35, "HSE06, relaxed": -1.51}, "of_which_the_images'_correction_in_r²SCAN_eV": 0.34, "to_add_for_a_free_energy_eV": {"against": "0.2 bar of O₂"}}], "between_the_charges'_forms_in_r²SCAN_Å": {"0 and −1": 1.7, "0 and −2": 1.4, "−1 and −2": 0.7}, "levels_from_the_conduction_edge_eV": {"(0/−2)": {"r²SCAN": -0.98, "HSE06": -1.18, "DD-PBE0": -1.59, "HISS": -1.61, "HSE06, relaxed": -1.21}, "(0/−1)": {"r²SCAN": -0.8, "HSE06": -0.85, "DD-PBE0": -1.28, "HISS": -1.4, "HSE06, relaxed": -0.94}, "(−1/−2)": {"r²SCAN": -1.15, "HSE06": -1.51, "DD-PBE0": -1.89, "HISS": -1.81, "HSE06, relaxed": -1.47}}, "those_levels_over_the_valence_edge_eV": {"(0/−2)": {"r²SCAN": 0.47, "HSE06": 1.39, "DD-PBE0": 1.93, "HISS": 1.84, "HSE06, relaxed": 1.42}, "(0/−1)": {"r²SCAN": 0.65, "HSE06": 1.72, "DD-PBE0": 2.23, "HISS": 2.05, "HSE06, relaxed": 1.69}, "(−1/−2)": {"r²SCAN": 0.3, "HSE06": 1.06, "DD-PBE0": 1.62, "HISS": 1.64, "HSE06, relaxed": 1.16}}, "correlation_energy_U,_the_second_electron's_level_less_the_first's_eV": {"r²SCAN": -0.35, "HSE06": -0.66, "DD-PBE0": -0.61, "HISS": -0.41, "HSE06, relaxed": -0.53}, "stablest_of_these_charges_at_the_conduction_edge,_before_any_hop": {"r²SCAN": "−2", "HSE06": "−2", "DD-PBE0": "−2", "HISS": "−2", "HSE06, relaxed": "−2"}, "those_methods_agree_on_it": true, "notes": ["At charge −1, the film doesn't go back once the defect is undone, but in r²SCAN stays 0.18 eV over where it began.", "At charge −2, the film doesn't go back once the defect is undone, but in r²SCAN stays 0.18 eV over where it began."], "note_on_the_runs": "A run of rough relaxations has up to four, with the time of all and the steps of the longest.", "run_times": ["rough r²SCAN relaxations of a search, in our DFT code, 39 runs (168 to 169 atoms): 113 to 1,833 s each on 4 vCPUs (AMD EPYC, Intel Xeon).", "relaxations with a learned potential, and not DFT, 2 runs (169 atoms): 5 to 8 s each on one shared H100.", "r²SCAN relaxation and single point, in our DFT code, 7 runs (168 to 169 atoms): 263 to 773 s each on 8 vCPUs (AMD EPYC, Intel Xeon).", "single points in HSE06, DD-PBE0, HISS, with the search for lower states, in our DFT code, 4 runs (169 atoms): 40 to 207 s each on one H100.", "HSE06 relaxation and single point, in our DFT code, 5 runs (169 atoms): 32 to 79 s each on one H100.", "r²SCAN force constants by finite differences, in our DFT code, 3 runs (168 to 169 atoms): 247 to 690 s each on 8 vCPUs (AMD EPYC, Intel Xeon).", "the molecule O₂ in each method, in our DFT code (2 atoms): 231 s on 8 vCPUs (AMD EPYC).", "rough r²SCAN relaxations of a search, in our DFT code (168 atoms): 45 s on 8 vCPUs (AMD EPYC).", "r²SCAN relaxation and single point, in our DFT code (168 atoms): 18 s on one H100.", "single points in HSE06, DD-PBE0, HISS, with the search for lower states, in our DFT code (168 atoms): 57 s on one H200.", "HSE06 relaxation and single point, in our DFT code (168 atoms): 29 s on one H200.", "single points in r²SCAN, HSE06, DD-PBE0, HISS, with the search for lower states, in our DFT code (168 atoms): 133 s on one H100.", "single points in HSE06, with the search for lower states, in our DFT code (168 atoms): 36 s on one H200."]}